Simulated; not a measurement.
{"formula": "Ag6MgBr8", "space_group": "Fm-3m", "property": "effective masses", "method": {"name": "r²SCAN+rVV10 without spin–orbit coupling or phonons, as the bare bands' conductivity masses, averaged over each edge's carriers at 300 K", "program": "The DFT code and BoltzTraP2 26.3.1", "known_error": "In our tests against HSE06 with spin–orbit coupling, r²SCAN's mean masses were 8% off for the electrons of 12 semiconductors and 13% off for the holes of nine, which were mostly too light."}, "notes": ["The distance to the next band is the least at one k-point, among the states within 0.1 eV of the edge.", "Spin–orbit coupling splits a degenerate valence top, and in our tests on nine cubic crystals made the holes' density-of-states mass 1.8 times lighter.", "The remaining notes are on the crystal's structure and ground state.", "r²SCAN+rVV10 puts Cu's and Ag's filled d levels too high, so such a compound's gap is typically 1 to 2 eV too narrow, and can close."], "values": {"electron_mass_mₑ": 0.24, "electron_density_of_states_mass_mₑ": 0.23, "effective_density_of_conduction_states_at_300_K_per_cm3": 2.8e+18, "conduction_bottom_at": "Γ", "distance_to_the_next_conduction_band_eV": 0.69, "hole_mass_mₑ": 0.74, "hole_density_of_states_mass_mₑ": 2.4, "effective_density_of_valence_states_at_300_K_per_cm3": 9.5e+19, "valence_top_at": "Γ", "distance_to_the_next_valence_band_eV": 0.0}, "structure": {"cell": {"a": 11.424}, "sites": [["Ag", "24d", 0, 0.25, 0.25], ["Mg", "4a", 0, 0, 0], ["Br", "8c", 0.25, 0.25, 0.25], ["Br", "24e", 0.2369, 0, 0]], "relaxed_in": "r²SCAN+rVV10", "starting_structure": "a calculated one, made by putting other elements into a structure from the Materials Project or the Crystallography Open Database and relaxing it with the learned potential PET-OMat"}, "ground_state": {"method": "r²SCAN+rVV10", "program": "dft", "energy_above_hull_meV_per_atom": 11, "magnetic_order": "none"}, "notes_on_the_results": {"notes": ["Three bands meet at the valence top, to within 5 meV."]}, "run_times": {"this_property": ["r²SCAN+rVV10 single point with band energies (15 atoms, 3×3×3 k-mesh, bands at 10 k-points): 6 s on 4 vCPUs (AMD EPYC).", "r²SCAN+rVV10 single point with band energies, 5 runs (15 atoms, 3×3×3 k-mesh): from 8 s (bands at 141 k-points) to 27 s (bands at 320 k-points) on 16 vCPUs, summing to 74 s.", "BoltzTraP2, band interpolation and Boltzmann transport (15 atoms, 7 bands, 309 irreducible k-points): 6 s on 4 vCPUs (AMD EPYC).", "Together these used 21 vCPU-minutes."]}}